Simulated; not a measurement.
{"formula": "Ta2Rh9Zn", "space_group": "P4/mmm", "property": "orbital make-up of the electronic states", "method": {"name": "r²SCAN, with Löwdin's projections of the states", "program": "our DFT code", "known_error": "In our tests on 61 crystals, our DFT code and VASP agreed within 0.05 eV on a centre and 1 point on a share nine times in ten, but another choice of orbitals often changes a share by 10 to 60% of itself, and typically moves a centre by 0.1 eV, or by 0.3 for an early metal's d and 0.7 for a metal's p."}, "notes": ["Our DFT code projects the states on free atoms' orbitals, made orthogonal by Löwdin's method, and our own script averages over energy, so counts and shares are approximate.", "A shell's centre is the mean energy of the middle 80% of its filled states, over all its element's atoms, and its marks are the means around their 10% and 90% points. Its count includes its share of the bonds, so a formally empty shell has one too.", "In our tests against measurement (in arXiv:1505.05245 and arXiv:2007.11150), r²SCAN put the d states of Zn and Cd 1.6 to 3.2 eV too high.", "Energies are from the Fermi level, and states are counted down to −12 eV, or −17 for Ta 5d and Zn 3d. A shell may have gaps between its marks, so its centre is a mean and needn't be a level. Weight in a distant band can pull a mark far out, and the centre too.", "Densities of states are of both spins, and are converged to about 5%, except beside narrow peaks and in dips. Those at the Fermi level are averaged over about 0.1 eV, so beside a steep edge they take in its tail.", "The rest of the states lies in shells that aren't named, such as most elements' outer s, or in no orbital, as between the atoms. Most metals' empty p shells aren't projected on, so their neighbours' counts and shares take in part of that weight.", "These states are calculated without spin–orbit coupling, which would split Ta 5d."], "structure": {"cell": {"a": 3.852, "c": 11.489}, "sites": [["Ta", "2g", 0, 0, 0.3281], ["Rh", "1c", 0.5, 0.5, 0], ["Rh", "2e", 0, 0.5, 0.5], ["Rh", "2h", 0.5, 0.5, 0.3337], ["Rh", "4i", 0, 0.5, 0.1663], ["Zn", "1a", 0, 0, 0]], "relaxed_in": "r²SCAN", "starting_structure": "a calculated one from the Alexandria database"}, "values": {"filled_shells": {"Ta 5d": {"electrons_per_atom": 3.7, "centre_eV": -3.28, "lower_mark_eV": -5.4, "upper_mark_eV": -0.9}, "Rh 4d": {"electrons_per_atom": 8.2, "centre_eV": -2.85, "lower_mark_eV": -5.1, "upper_mark_eV": -0.7}, "Zn 3d": {"electrons_per_atom": 10.0, "centre_eV": -7.0, "lower_mark_eV": -7.1, "upper_mark_eV": -6.2}}, "states_at_the_fermi_level_per_eV_per_atom": 0.68, "mean_states_per_eV_per_atom_in_ranges_from_the_fermi_level": {"−1.5 to 0 eV": 1.2, "−0.3 to 0 eV": 0.92, "0 to 0.3 eV": 0.66, "0 to 1.5 eV": 0.5}, "shares_at_the_fermi_level_percent": {"Rh 4d": 77, "Ta 5d": 8, "the rest": 15}, "states_at_the_fermi_level_per_eV_per_atom_of_its_element": {"Ta 5d": 0.34, "Rh 4d": 0.69, "Zn 3d": 0.028}}, "ground_state": {"method": "r²SCAN", "program": "our DFT code", "energy_above_hull_meV_per_atom": 21, "magnetic_order": "none"}, "notes_on_the_results": {"notes": ["Within 1.5 eV of the Fermi level the density of states, per eV and atom and averaged over about 0.1 eV, is highest (1.63) at −1.30 eV. Within 1.5 eV of the Fermi level it is lowest (0.076) at +1.40 eV."]}, "run_times": {"this_property": ["Our DFT code, r²SCAN single point with density of states (12 atoms, 243 k-points, 1,734-point k-mesh for the density of states): 33 s on 16 vCPUs (Intel Xeon)."]}}